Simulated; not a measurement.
{"formula": "K2S2", "space_group": "P-62m", "property": "dielectric response", "method": {"name": "r²SCAN perturbation theory for the field, and r²SCAN+rVV10 finite displacements for the vibrations, at 0 K", "program": "dft", "known_error": "In our tests against measurements, in r²SCAN, electronic permittivities of main-group and closed-shell compounds were typically 4% too high (65 crystals), and static ones under 20 were 4% off (85, mostly measured at room temperature)."}, "notes": ["The indices and the reflectance, at normal incidence, hold well below the gap and above the vibrations, and the polarisability is by Clausius and Mossotti's relation. A single permittivity is a mean over directions, and the single index and the reflectance follow from the mean electronic permittivity. The principal indices are listed lowest first, and the birefringence is their spread.", "Tensors have x along a and y in the plane of a and b, and a Born tensor is that of the atom at its site's listed position, with a row for each direction of the field. An element's sites are numbered in the structure's order.", "The listed frequencies are harmonic, at Γ and transverse, with each degenerate set given once. Stability away from Γ wasn't calculated.", "The static permittivity is for a cell that keeps its shape, so it leaves out any part from a piezoelectric strain.", "The remaining notes are on the crystal's structure and ground state.", "The gap in r²SCAN+rVV10 is typically 20 to 30% too narrow, by our tests."], "structure": {"cell": {"a": 8.45, "c": 5.779}, "sites": [["K", "3f", 0.3074, 0, 0], ["K", "3g", 0.6422, 0, 0.5], ["S", "2e", 0, 0, 0.3164], ["S", "4h", "1/3", "2/3", 0.185]], "relaxed_in": "r²SCAN+rVV10", "starting_structure": "a calculated one from the Materials Project"}, "values": {"static_permittivity": 5.19, "electronic_permittivity": 3.0, "ionic_permittivity": 2.19, "refractive_index": 1.73, "principal_refractive_indices": [1.655, 1.655, 1.88], "birefringence": 0.225, "reflectance_below_the_gap": 0.072, "electronic_polarisability_Å3_per_formula_unit": 11.4, "static_permittivity_tensor": [[4.61, 0, 0], [0, 4.61, 0], [0, 0, 6.35]], "electronic_permittivity_tensor": [[2.74, 0, 0], [0, 2.74, 0], [0, 0, 3.53]], "born_charges_e": [{"site": "K1", "mean": 1.03, "tensor": [[1.08, 0, 0], [0, 1.1, 0], [0, 0, 0.91]]}, {"site": "K2", "mean": 1.1, "tensor": [[1.11, 0, 0], [0, 1.08, 0], [0, 0, 1.13]]}, {"site": "S1", "mean": -1.06, "tensor": [[-1.09, 0, 0], [0, -1.09, 0], [0, 0, -1.01]]}, {"site": "S2", "mean": -1.07, "tensor": [[-1.09, 0, 0], [0, -1.09, 0], [0, 0, -1.03]]}], "infrared_active_frequencies_cm-1": [98, 105, 111, 124, 129, 143, 160, 179, 185], "permittivity_that_each_adds": [0.02, 0.0, 0.02, 0.16, 0.68, 0.23, 0.06, 0.61, 0.4], "other_optical_frequencies_cm-1": [83, 94, 95, 114, 116, 130, 152, 159, 160, 165, 460, 461, 483], "highest_polar_longitudinal_frequency_cm-1": 229}, "ground_state": {"method": "r²SCAN+rVV10", "program": "dft", "energy_above_hull_meV_per_atom": 0, "magnetic_order": "none"}, "notes_on_the_results": {"notes": ["Of the 2.19 that the ions add to the mean permittivity, 0.68 comes from the vibration at 129 cm⁻¹ (kinetic energy 65% K and 35% S), 0.61 from that at 179 cm⁻¹ (54% S and 46% K) and 0.40 from that at 185 cm⁻¹ (50% S and 50% K). The lowest vibration that adds 0.1 or more is at 124 cm⁻¹ (89% K and 11% S), and adds 0.16. The polar vibrations' mean frequency, weighted by what each adds and taken over inverse squares, is 149 cm⁻¹.", "The lowest optical vibration's kinetic energy is 65% K and 35% S, and the highest one's 100% S."]}, "run_times": {"this_property": ["r²SCAN+rVV10 finite-difference Γ-point phonons with their ground state (12 atoms, 80 k-points): 43 s on 16 vCPUs (AMD EPYC).", "r²SCAN DFPT permittivity and Born charges with their ground state (12 atoms, 80 k-points, further k-points of its own for the field's response): 20 s on 16 vCPUs (AMD EPYC).", "Together these used 17 vCPU-minutes."]}}